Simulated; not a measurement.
{"formula": "Mn2Ga4O9", "space_group": "C2/c", "property": "electric field gradients and quadrupole couplings", "method": {"name": "r²SCAN+U (U = 1.7 eV on Mn)", "program": "dft", "known_error": "In our tests on 74 crystals, none a known magnet or with a U, 83 quadrupole couplings lay typically 10% from the measured ones, but small ones can be far off, and in four salts with nearly degenerate d orbitals Fe's Mössbauer splittings were mostly 1.6 to 3 times too large."}, "notes": ["The gradients are for atoms at rest. Vzz is the tensor's principal value of largest size. A coupling is the size of eQVzz/h, for the isotope's tabulated quadrupole moment Q (Stone, IAEA, INDC(NDS)-0833, 2021). A site's number counts its element's sites in the structure's order.", "The gradients are those of the magnetic state, whose order, uneven filling of the orbitals or slight distortion can give a site a gradient or an asymmetry that the structure's symmetry forbids. Where it makes a site's atoms differ, the largest is given. An NQR line leaves out the hyperfine field of that order, which would split it.", "The remaining notes are on the crystal's structure and ground state.", "In our tests on oxides, the gap in r²SCAN with a U missed measured ones by 0.5 eV on average, and was about as often too wide as too narrow.", "r²SCAN+U can choose the wrong magnetic order, or give one to a crystal that really has none."], "caution": "Some of these results are doubtful; see the notes after them.", "values": {"sites": {"Mn": {"Vzz_1e21_V_per_m2": -5.61, "asymmetry": 0.5, "isotope": "55Mn", "quadrupole_coupling_size_MHz": 44.7, "highest_NQR_line_MHz": 12.8}, "Ga1": {"Vzz_1e21_V_per_m2": 2.62, "asymmetry": 0.3, "Vzz_axis": "at 72° to its shortest bond (to O)", "isotope": "69Ga", "quadrupole_coupling_size_MHz": 10.8, "highest_NQR_line_MHz": 5.49}, "Ga2": {"Vzz_1e21_V_per_m2": 3.38, "asymmetry": 0.65, "Vzz_axis": "at 25° to its shortest bond (to O)", "isotope": "69Ga", "quadrupole_coupling_size_MHz": 14.0, "highest_NQR_line_MHz": 7.46}, "O1": {"Vzz_1e21_V_per_m2": -3.85, "asymmetry": 0.41, "isotope": "17O", "quadrupole_coupling_size_MHz": 2.38, "highest_NQR_line_MHz": 0.693}, "O2": {"Vzz_1e21_V_per_m2": -5.37, "asymmetry": 0.73, "isotope": "17O", "quadrupole_coupling_size_MHz": 3.33, "highest_NQR_line_MHz": 0.92}, "O3": {"Vzz_1e21_V_per_m2": -7.62, "asymmetry": 0.44, "isotope": "17O", "quadrupole_coupling_size_MHz": 4.72, "highest_NQR_line_MHz": 1.37}, "O4": {"Vzz_1e21_V_per_m2": -4.57, "asymmetry": 0.78, "isotope": "17O", "quadrupole_coupling_size_MHz": 2.83, "highest_NQR_line_MHz": 0.776}, "O5": {"Vzz_1e21_V_per_m2": 4.97, "asymmetry": 0.89, "isotope": "17O", "quadrupole_coupling_size_MHz": 3.08, "highest_NQR_line_MHz": 0.828}}}, "structure": {"cell": {"a": 8.853, "b": 4.926, "c": 13.604, "beta": 93.43}, "sites": [["Mn", "8f", 0.005, 0.0095, 0.1467], ["Ga", "8f", 0.1665, 0.4964, 0.5215], ["Ga", "8f", 0.1688, 0.4904, 0.8133], ["O", "4e", 0, 0.7082, 0.25], ["O", "8f", 0.0101, 0.3538, 0.4186], ["O", "8f", 0.1555, 0.1723, 0.2406], ["O", "8f", 0.1613, 0.188, 0.9177], ["O", "8f", 0.1948, 0.1528, 0.5835]], "relaxed_in": "r²SCAN+U (U = 1.7 eV on Mn)", "starting_structure": "a calculated one from the Alexandria database"}, "ground_state": {"method": "r²SCAN+U", "program": "dft", "energy_above_hull_meV_per_atom": 52, "magnetic_order": "antiferromagnetic"}, "notes_on_the_results": {"notes": ["By Löwdin's projections, Ga1's p orbital along the axis of Vzz holds 0.42 electrons, and the two across it 0.43 each on average; Ga2's p orbital along the axis of Vzz holds 0.42 electrons, and the two across it 0.44 each on average. These counts move charge from anions to cations, so they compare only between sites with like neighbours, and to about 0.03 electron. In our tests an imbalance of under 0.2 electron followed the gradient poorly.", "Where the asymmetry is near 1, Vzz's sign and axis say little.", "The remaining notes are on the crystal's structure and ground state.", "The crystal's relaxation began in space group P-1 with 30 atoms in the primitive cell, and ended within 0.03 Å of the higher symmetry of space group C2/c.", "The electrons with a U may settle in several states, and this is the lowest that a search found in this cell."]}, "run_times": {"this_property": ["r²SCAN+U single point with electric field gradients (60 atoms, 80 k-points, spin-polarised): 3.3 min on 16 vCPUs (AMD EPYC).", "r²SCAN+U single point (60 atoms, 80 k-points, spin-polarised): 7.2 min on 16 vCPUs (AMD EPYC).", "Together these used 2.8 vCPU-hours."]}}